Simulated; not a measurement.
{"material": "AgMg(110) on Ti₂N(101) (anti-rutile structure)", "family": "metal films on conducting carbides and nitrides", "design": {"metal": "AgMg(110)", "substrate": "Ti2N(101)"}, "interface": "AgMg(110) on Ti₂N(101) (anti-rutile structure)", "metal_structure": "caesium chloride", "model": "A clean film on a clean face, at 0 K. It is strained to a common cell with at least six of its atoms to a layer, and never to a smaller one or a multiple of that, even where the two lattices match, so it usually meets the face at many different sites. The work of adhesion is the work to part them, or twice the metal's surface energy if that is less. The contact angle follows from it by the Young–Dupré equation.", "method": "r²SCAN+rVV10 with PAW at 450 eV, in the DFT code. The learned potential PET-MAD searched for the face's reconstruction and the film's placing, and DFT relaxed the lowest that it found, with the ceramic's lower half held and the film's outer layers rigid. There is no dipole correction. Each material's crystal and surface energy, and an insulator's band edges, were calculated once beforehand, and aren't among this design's timed runs.", "check_against_measurements": {"summary": "The work of adhesion was compared with published wetting, mostly read at second hand (Samsonov 1980, Xiao 1996, Nicholas 1998, Frage 2002, and others). Nearly all is of liquid drops, whose works were divided by 0.78, the median ratio of the liquids' measured tensions to the calculated surface energies. Only six pairs on these crystals were scored, too few for a verdict. Changes between Ag, Cu, Co and Ni on TiN were 0.89 J/m² off, against 1.68 for predicting none. The one change of substrate was 2.7 J/m² off, against a single doubtful angle for Co on ZrN, so the least change is supported only for a change of metal. On TiN and TiC, Ag, Cu, Co and Sn came out 0.5 to 1.2 J/m² too high. Pairs that reacted in the laboratory or were disputed were left out, though some are allowed here, such as Co on TiC. The angle was not scored, and the height is unchecked. Those six are all on the rock salt structure. Two that were found later, Cu on Mo₂C and Ag on Ti₂SnC, were missed by 0.1 and 0.2 J/m². The second was calculated to wet fully, so its value is just twice silver's surface energy. The other structures are unchecked, as are films of Sb, Bi and compounds.", "properties": {"work of adhesion": {"bar": "missed, with an error in a change of 1.30 J/m² where at most 0.45 was allowed, on 4 independent changes where 8 were needed", "least_change_taken_as_resolved": "1.5 J/m²"}}}, "warnings": ["The film is perfectly ordered, and none of its elements is let gather at a face. Its contact angle is only formal."], "caution": "Some of these results are doubtful; see the notes after them.", "work_of_adhesion_J_per_m2": 2.18, "work_to_part_J_per_m2": 2.24, "work_to_part_before_sides_relax_J_per_m2": 2.83, "work_to_part_by_PET_MAD_J_per_m2": 1.97, "given_back_as_sides_relax_J_per_m2": {"film": 0.51, "ceramic": 0.08}, "contact_angle_degrees": 0, "metal_surface_energy_J_per_m2": 1.09, "ceramic_surface_energy_mean_of_both_faces_J_per_m2": 2.99, "first_layer_above_highest_ceramic_atom_angstrom": 1.94, "first_layer_to_nearest_ceramic_atom": {"Ag–Ti": {"least_angstrom": 2.6, "mean_angstrom": 2.71, "film_atoms": 7, "film_atoms_near_the_least": 7, "near_means_within_angstrom": 0.35}, "Ag–N": {"least_angstrom": 3.4, "mean_angstrom": 3.53, "film_atoms": 7, "film_atoms_near_the_least": 7, "near_means_within_angstrom": 0.35}, "Mg–Ti": {"least_angstrom": 2.94, "mean_angstrom": 3.04, "film_atoms": 7, "film_atoms_near_the_least": 7, "near_means_within_angstrom": 0.35}, "Mg–N": {"least_angstrom": 2.18, "mean_angstrom": 2.37, "film_atoms": 7, "film_atoms_near_the_least": 5, "near_means_within_angstrom": 0.35}}, "in_the_top_angstrom_of_a_cell_of_the_bare_face": "2 Ti and 2 N", "area_angstrom2": 113.8, "film_principal_strains": [0.0593, 0.004], "angle_as_laid_between_film_shortest_in_plane_bond_and_face_shortest_repeat_degrees": 33.8, "k_mesh": [5, 1, 1], "crystals": ["Ti₂N is indexed in P42/mnm, with a = 4.925 Å, c = 3.019 Å, as DFT relaxed it. It started from the Crystallography Open Database's entry 1100031, which PET-MAD relaxed first.", "AgMg is indexed in Pm-3m, with a = 3.288 Å, as DFT relaxed it. It started from the Crystallography Open Database's entry 1509456, which PET-MAD relaxed first."], "structure_relaxed_by_PET_MAD": {"cell_angstrom": [[0.0, 4.925, 0.0], [-23.106, 0.0, 0.0], [0.0, 0.0, 29.032]], "elements": ["Ti", "Ti", "Ti", "Ti", "Ti", "Ti", "Ti", "Ti", "N", "N", "N", "N", "N", "N", "N", "N", "Ti", "Ti", "Ti", "Ti", "Ti", "Ti", "Ti", "Ti", "Ti", "Ti", "Ti", "Ti", "Ti", "Ti", "Ti", "Ti", "N", "N", "N", "N", "N", "N", "N", "N", "Ti", "Ti", "Ti", "Ti", "Ti", "Ti", "Ti", "Ti", "Ti", "Ti", "Ti", "Ti", "Ti", "Ti", "Ti", "Ti", "N", "N", "N", "N", "N", "N", "N", "N", "Ti", "Ti", "Ti", "Ti", "Ti", "Ti", "Ti", "Ti", "Ti", "Ti", "Ti", "Ti", "Ti", "Ti", "Ti", "Ti", "N", "N", "N", "N", "N", "N", "N", "N", "Ti", "Ti", "Ti", "Ti", "Ti", "Ti", "Ti", "Ti", "Mg", "Mg", "Mg", "Mg", "Mg", "Mg", "Mg", "Ag", "Ag", "Ag", "Ag", "Ag", "Ag", "Ag", "Mg", "Mg", "Mg", "Mg", "Mg", "Mg", "Mg", "Ag", "Ag", "Ag", "Ag", "Ag", "Ag", "Ag", "Mg", "Mg", "Mg", "Mg", "Mg", "Mg", "Mg", "Ag", "Ag", "Ag", "Ag", "Ag", "Ag", "Ag", "Mg", "Mg", "Mg", "Mg", "Mg", "Mg", "Mg", "Ag", "Ag", "Ag", "Ag", "Ag", "Ag", "Ag"], "positions_angstrom": [[-4.244, 3.407, 5.503], [-10.02, 3.407, 5.503], [-15.796, 3.407, 5.503], [-21.573, 3.407, 5.503], [-1.361, 3.975, 5.5], [-7.138, 3.975, 5.5], [-12.914, 3.975, 5.5], [-18.69, 3.975, 5.5], [-0.214, 2.407, 5.941], [-5.99, 2.407, 5.941], [-11.767, 2.407, 5.941], [-17.543, 2.407, 5.941], [-3.103, 0.056, 5.941], [-8.88, 0.056, 5.941], [-14.656, 0.056, 5.941], [-20.432, 0.056, 5.941], [-1.957, 1.556, 6.743], [-7.734, 1.556, 6.743], [-13.51, 1.556, 6.743], [-19.286, 1.556, 6.743], [-4.846, 0.906, 6.745], [-10.623, 0.906, 6.745], [-16.399, 0.906, 6.745], [-22.176, 0.906, 6.745], [-0.134, 3.438, 7.863], [-5.91, 3.438, 7.863], [-11.686, 3.438, 7.863], [-17.463, 3.438, 7.863], [-3.022, 3.948, 7.863], [-8.798, 3.948, 7.863], [-14.575, 3.948, 7.863], [-20.351, 3.948, 7.863], [-1.834, 2.455, 8.602], [-7.61, 2.455, 8.602], [-13.387, 2.455, 8.602], [-19.163, 2.455, 8.602], [-4.722, 0.007, 8.602], [-10.498, 0.007, 8.602], [-16.274, 0.007, 8.602], [-22.051, 0.007, 8.602], [-3.486, 1.462, 9.362], [-9.263, 1.462, 9.362], [-15.039, 1.462, 9.362], [-20.815, 1.462, 9.362], [-0.598, 1.001, 9.362], [-6.374, 1.001, 9.362], [-12.151, 1.001, 9.362], [-17.927, 1.001, 9.362], [-1.761, 3.455, 10.42], [-7.535, 3.453, 10.412], [-13.307, 3.453, 10.415], [-19.088, 3.457, 10.425], [-4.65, 3.938, 10.416], [-10.42, 3.93, 10.409], [-16.199, 3.93, 10.421], [-21.978, 3.932, 10.424], [-3.417, 2.481, 11.177], [-9.182, 2.474, 11.172], [-14.955, 2.472, 11.182], [-20.74, 2.477, 11.192], [-0.527, 4.911, 11.186], [-6.304, 4.917, 11.17], [-12.068, 4.907, 11.171], [-17.848, 4.912, 11.19], [-5.088, 1.478, 11.917], [-10.836, 1.461, 11.916], [-16.607, 1.458, 11.949], [-22.402, 1.463, 11.942], [-2.194, 0.999, 11.929], [-7.969, 0.989, 11.917], [-13.716, 0.994, 11.936], [-19.505, 1.001, 11.952], [-3.354, 3.433, 13.031], [-9.101, 3.426, 13.012], [-14.847, 3.426, 13.028], [-20.657, 3.426, 13.054], [-0.457, 3.96, 13.047], [-6.24, 3.969, 13.014], [-11.941, 3.961, 13.013], [-17.749, 3.96, 13.048], [-5.073, 2.512, 13.796], [-10.769, 2.464, 13.75], [-16.54, 2.476, 13.802], [-22.376, 2.48, 13.811], [-2.18, 4.901, 13.804], [-7.945, 4.897, 13.784], [-13.624, 4.903, 13.78], [-19.456, 4.909, 13.814], [-0.925, 1.445, 14.376], [-6.681, 1.433, 14.353], [-12.36, 1.464, 14.38], [-18.194, 1.467, 14.403], [-3.814, 1.035, 14.352], [-9.509, 1.052, 14.426], [-15.27, 0.995, 14.396], [-21.12, 1.0, 14.394], [-13.379, 8.881, 15.729], [-16.275, 8.277, 15.843], [-19.214, 8.926, 15.879], [-22.209, 8.377, 15.912], [-25.234, 8.745, 15.993], [-28.281, 8.566, 16.009], [-31.437, 8.558, 16.157], [-13.87, 6.469, 16.806], [-16.974, 5.769, 16.821], [-20.088, 6.512, 16.835], [-23.268, 5.892, 16.875], [-26.761, 6.17, 16.95], [-29.895, 6.141, 16.943], [-34.092, 5.0, 16.58], [-11.952, 6.294, 18.872], [-15.292, 6.178, 19.029], [-18.538, 6.18, 19.028], [-21.773, 6.239, 19.04], [-25.054, 6.131, 19.001], [-28.39, 6.164, 19.096], [-31.867, 6.144, 18.783], [-13.533, 8.778, 18.648], [-16.949, 8.554, 18.756], [-20.239, 8.75, 18.676], [-23.488, 8.554, 18.661], [-26.748, 8.607, 18.661], [-30.056, 8.621, 18.72], [-33.337, 8.607, 18.91], [-11.924, 8.671, 21.207], [-15.225, 8.671, 21.207], [-18.526, 8.671, 21.207], [-21.826, 8.671, 21.207], [-25.127, 8.671, 21.207], [-28.428, 8.671, 21.207], [-31.729, 8.671, 21.207], [-13.574, 6.209, 21.207], [-16.875, 6.209, 21.207], [-20.176, 6.209, 21.207], [-23.477, 6.209, 21.207], [-26.778, 6.209, 21.207], [-30.078, 6.209, 21.207], [-33.379, 6.209, 21.207], [-11.924, 6.209, 23.532], [-15.225, 6.209, 23.532], [-18.526, 6.209, 23.532], [-21.826, 6.209, 23.532], [-25.127, 6.209, 23.532], [-28.428, 6.209, 23.532], [-31.729, 6.209, 23.532], [-13.574, 8.671, 23.532], [-16.875, 8.671, 23.532], [-20.176, 8.671, 23.532], [-23.477, 8.671, 23.532], [-26.778, 8.671, 23.532], [-30.078, 8.671, 23.532], [-33.379, 8.671, 23.532]]}, "structure_relaxed_by_DFT": {"cell_angstrom": [[0.0, 4.925, 0.0], [-23.106, 0.0, 0.0], [0.0, 0.0, 29.032]], "elements": ["Ti", "Ti", "Ti", "Ti", "Ti", "Ti", "Ti", "Ti", "N", "N", "N", "N", "N", "N", "N", "N", "Ti", "Ti", "Ti", "Ti", "Ti", "Ti", "Ti", "Ti", "Ti", "Ti", "Ti", "Ti", "Ti", "Ti", "Ti", "Ti", "N", "N", "N", "N", "N", "N", "N", "N", "Ti", "Ti", "Ti", "Ti", "Ti", "Ti", "Ti", "Ti", "Ti", "Ti", "Ti", "Ti", "Ti", "Ti", "Ti", "Ti", "N", "N", "N", "N", "N", "N", "N", "N", "Ti", "Ti", "Ti", "Ti", "Ti", "Ti", "Ti", "Ti", "Ti", "Ti", "Ti", "Ti", "Ti", "Ti", "Ti", "Ti", "N", "N", "N", "N", "N", "N", "N", "N", "Ti", "Ti", "Ti", "Ti", "Ti", "Ti", "Ti", "Ti", "Mg", "Mg", "Mg", "Mg", "Mg", "Mg", "Mg", "Ag", "Ag", "Ag", "Ag", "Ag", "Ag", "Ag", "Mg", "Mg", "Mg", "Mg", "Mg", "Mg", "Mg", "Ag", "Ag", "Ag", "Ag", "Ag", "Ag", "Ag", "Mg", "Mg", "Mg", "Mg", "Mg", "Mg", "Mg", "Ag", "Ag", "Ag", "Ag", "Ag", "Ag", "Ag", "Mg", "Mg", "Mg", "Mg", "Mg", "Mg", "Mg", "Ag", "Ag", "Ag", "Ag", "Ag", "Ag", "Ag"], "positions_angstrom": [[-4.244, 3.407, 5.503], [-10.02, 3.407, 5.503], [-15.796, 3.407, 5.503], [-21.573, 3.407, 5.503], [-1.361, 3.975, 5.5], [-7.138, 3.975, 5.5], [-12.914, 3.975, 5.5], [-18.69, 3.975, 5.5], [-0.214, 2.407, 5.941], [-5.99, 2.407, 5.941], [-11.767, 2.407, 5.941], [-17.543, 2.407, 5.941], [-3.103, 0.056, 5.941], [-8.88, 0.056, 5.941], [-14.656, 0.056, 5.941], [-20.432, 0.056, 5.941], [-1.957, 1.556, 6.743], [-7.734, 1.556, 6.743], [-13.51, 1.556, 6.743], [-19.286, 1.556, 6.743], [-4.846, 0.906, 6.745], [-10.623, 0.906, 6.745], [-16.399, 0.906, 6.745], [-22.176, 0.906, 6.745], [-0.134, 3.438, 7.863], [-5.91, 3.438, 7.863], [-11.686, 3.438, 7.863], [-17.463, 3.438, 7.863], [-3.022, 3.948, 7.863], [-8.798, 3.948, 7.863], [-14.575, 3.948, 7.863], [-20.351, 3.948, 7.863], [-1.834, 2.455, 8.602], [-7.61, 2.455, 8.602], [-13.387, 2.455, 8.602], [-19.163, 2.455, 8.602], [-4.722, 0.007, 8.602], [-10.498, 0.007, 8.602], [-16.274, 0.007, 8.602], [-22.051, 0.007, 8.602], [-3.486, 1.462, 9.362], [-9.263, 1.462, 9.362], [-15.039, 1.462, 9.362], [-20.815, 1.462, 9.362], [-0.598, 1.001, 9.362], [-6.374, 1.001, 9.362], [-12.151, 1.001, 9.362], [-17.927, 1.001, 9.362], [-1.759, 3.453, 10.424], [-7.533, 3.449, 10.416], [-13.308, 3.449, 10.419], [-19.089, 3.452, 10.428], [-4.647, 3.943, 10.418], [-10.42, 3.934, 10.413], [-16.199, 3.932, 10.424], [-21.979, 3.935, 10.428], [-3.424, 2.478, 11.175], [-9.19, 2.472, 11.172], [-14.962, 2.468, 11.183], [-20.75, 2.471, 11.192], [-0.536, 4.915, 11.189], [-6.312, 4.921, 11.167], [-12.072, 4.91, 11.173], [-17.856, 4.914, 11.19], [-5.12, 1.5, 11.897], [-10.859, 1.476, 11.908], [-16.634, 1.474, 11.932], [-22.437, 1.483, 11.931], [-2.226, 0.981, 11.916], [-7.999, 0.972, 11.902], [-13.738, 0.979, 11.921], [-19.536, 0.982, 11.936], [-3.344, 3.41, 13.03], [-9.095, 3.41, 13.018], [-14.845, 3.406, 13.032], [-20.656, 3.401, 13.058], [-0.455, 3.986, 13.058], [-6.225, 4.006, 13.018], [-11.946, 3.975, 13.021], [-17.75, 3.978, 13.051], [-5.081, 2.529, 13.781], [-10.781, 2.475, 13.756], [-16.56, 2.478, 13.794], [-22.395, 2.485, 13.802], [-2.202, 4.898, 13.799], [-7.952, 4.888, 13.791], [-13.644, 4.903, 13.78], [-19.48, 4.903, 13.803], [-0.982, 1.484, 14.352], [-6.734, 1.488, 14.315], [-12.401, 1.486, 14.372], [-18.242, 1.494, 14.375], [-3.876, 1.004, 14.316], [-9.55, 1.033, 14.412], [-15.32, 0.964, 14.364], [-21.173, 0.963, 14.368], [-13.373, 8.92, 15.746], [-16.266, 8.245, 15.839], [-19.205, 8.947, 15.866], [-22.194, 8.315, 15.9], [-25.235, 8.778, 15.976], [-28.298, 8.596, 16.046], [-31.439, 8.577, 16.114], [-13.964, 6.514, 16.755], [-17.003, 5.74, 16.771], [-20.098, 6.526, 16.783], [-23.186, 5.798, 16.792], [-26.674, 6.275, 16.9], [-29.884, 6.148, 16.899], [-34.067, 4.976, 16.534], [-11.985, 6.272, 18.788], [-15.313, 6.176, 18.988], [-18.54, 6.205, 18.973], [-21.762, 6.236, 18.991], [-25.005, 6.146, 18.939], [-28.365, 6.184, 19.029], [-31.893, 6.125, 18.689], [-13.575, 8.731, 18.663], [-16.931, 8.611, 18.76], [-20.222, 8.727, 18.67], [-23.463, 8.577, 18.672], [-26.721, 8.656, 18.642], [-30.048, 8.631, 18.664], [-33.358, 8.593, 18.871], [-11.924, 8.668, 21.151], [-15.225, 8.668, 21.151], [-18.526, 8.668, 21.151], [-21.826, 8.668, 21.151], [-25.127, 8.668, 21.151], [-28.428, 8.668, 21.151], [-31.729, 8.668, 21.151], [-13.574, 6.206, 21.151], [-16.875, 6.206, 21.151], [-20.176, 6.206, 21.151], [-23.477, 6.206, 21.151], [-26.778, 6.206, 21.151], [-30.078, 6.206, 21.151], [-33.379, 6.206, 21.151], [-11.924, 6.206, 23.475], [-15.225, 6.206, 23.475], [-18.526, 6.206, 23.475], [-21.826, 6.206, 23.475], [-25.127, 6.206, 23.475], [-28.428, 6.206, 23.475], [-31.729, 6.206, 23.475], [-13.574, 8.668, 23.475], [-16.875, 8.668, 23.475], [-20.176, 8.668, 23.475], [-23.477, 8.668, 23.475], [-26.778, 8.668, 23.475], [-30.078, 8.668, 23.475], [-33.379, 8.668, 23.475]]}, "work_of_adhesion_is_capped": "The calculated work to part is larger than the metal's own work of cohesion, so the work of adhesion is the latter. The work to part is the interface's, and a margin of under about 0.1 J/m² doesn't settle which would break first.", "notes_on_the_results": {"known_limit": "The work to part is the strained film's, while the metal's surface energy is the unstrained one. The contact angle, the cap on the work of adhesion and any interface energy therefore mix the two, and may be biased where the strain changes the film's area by over 5%, as it does in this cell. The size of that bias wasn't calculated. ", "warnings": ["The first layer's atoms have moved sideways against one another by 0.7 Å in rms, so that layer has turned or rearranged under the rest of the film, and the results are for that structure. In PET-MAD this placing takes 1.97 J/m² to part, against a median of 1.95 for all 16."]}, "run_times": ["search of a film's placings with PET-MAD (152 atoms): 118 s on 16 vCPUs (Intel Xeon).", "r²SCAN+rVV10 relaxation of a slab, 5 runs (56 to 152 atoms): 27 to 582 s each on 16 vCPUs (AMD EPYC, Intel Xeon)."]}